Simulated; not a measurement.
{"formula": "CoGa", "space_group": "Pm-3m", "property": "core-level shift in X-ray photoemission", "of": {"line": "Co 2p", "reference": "CoTe₂, in space group 164"}, "method": {"name": "r²SCAN without spin–orbit coupling, with a core electron lifted to the Fermi level on one atom in a supercell of 32 atoms, and the valence electrons relaxed (ΔSCF). Our own script subtracts the reference crystal's result", "program": "VASP 6.6.1", "known_error": "Our only tests on magnets were ten lines of Fe, Co, Ni, NiO, Co₃Sn₂S₂, CuBi₂O₄ and VN (to which r²SCAN gives moments), of which divalent Cu's lay 1.5 eV below the measured one, and the others from 0.7 below to 0.4 above, while in ionic oxides without moments most lines were about 1 eV too high."}, "notes": ["A positive shift is a higher binding energy than the reference's. The initial-state part is from the level's depth in the ground state, and the screening part is positive where the hole is screened less well than in the reference. Satellites, vibrations and surfaces are left out.", "The level's depth is from the crystal's own cell, and the screening part from two runs of the supercell with the same settings, with the hole and without. There the hole's atom is a species of its own, and the others may have softer PAW files.", "The reference was calculated at its structure as relaxed in r²SCAN+rVV10.", "The remaining notes are on the crystal's structure and ground state.", "r²SCAN can give a metal moments that are too large, or that the real one lacks, and can choose the wrong order."], "caution": "Some of these results are doubtful; see the notes after them.", "values": {"binding_energy_from_the_fermi_level_eV": 777.91, "binding_energy_shift_eV": -0.15, "initial_state_part_eV": 0.04, "screening_part_eV": -0.19, "counted_from": "the Fermi level", "reference_counted_from": "the Fermi level"}, "structure": {"cell": {"a": 2.856}, "sites": [["Co", "1a", 0, 0, 0], ["Ga", "1b", 0.5, 0.5, 0.5]], "relaxed_in": "r²SCAN", "starting_structure": "a measured one from the Crystallography Open Database"}, "ground_state": {"method": "r²SCAN", "program": "our DFT code", "energy_above_hull_meV_per_atom": 0, "magnetic_order": "antiferromagnetic"}, "notes_on_the_results": {"notes": ["The spins were started in the crystal's antiferromagnetic order. The reference, CoTe₂, is calculated with no moments allowed, so any shift includes what the moments themselves do. The calculated moment on Co, if it is real, would split the line into a multiplet. That is left out, since the level is averaged over both spins, so a spectrum's tallest peak may lie elsewhere. The hole changes its atom's valence moment from 0.7 to 0.2 μB. A real line then has satellites, and this is the energy of its best screened part.", "The remaining notes are on the crystal's structure and ground state.", "In its magnetic order, a distortion strains the crystal by up to 1.9%, which is averaged out in the structure that is given."]}, "run_times": {"this_property": ["VASP, r²SCAN ground state with its core levels, 2 runs: 1.9 min (3 atoms, 3,600 k-points) and 4.8 min (4 atoms, 4,536 k-points, spin-polarised) on 16 vCPUs (AMD EPYC).", "VASP, r²SCAN ΔSCF core-level binding energy from a ground state and a core-hole run, 2 runs: 13 min (32 atoms, 75 k-points, spin-polarised) and 18 min (54 atoms, 25 k-points) on 16 vCPUs.", "Together these used 10 vCPU-hours.", "Its runs, timed or not, include those on its reference."]}}